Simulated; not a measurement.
{"formula": "Al2Te4O11", "space_group": "P2_1/c", "property": "band gap under pressure", "method": {"name": "r²SCAN, from cells of slightly less and more volume with the shape and atoms relaxed, at 0 K", "program": "dft", "known_error": "In our tests of r²SCAN on nine mostly stiff crystals without moments, the gap's dE/d ln V was on average 1.0 eV from the measured one and its dE/dP 7 meV per GPa, though a soft crystal's error per GPa can be many times that."}, "notes": ["The slopes leave out spin–orbit coupling, which can change them.", "The remaining notes are on the crystal's structure and ground state.", "The gap in r²SCAN is typically 20 to 30% too narrow, by our tests."], "caution": "Some of these results are doubtful; see the notes after them.", "structure": {"cell": {"a": 6.89, "b": 7.521, "c": 9.578, "beta": 100.2}, "sites": [["Al", "4e", 0.182, 0.0026, 0.6136], ["Te", "4e", 0.176, 0.6436, 0.4143], ["Te", "4e", 0.3525, 0.1386, 0.3212], ["O", "2a", 0, 0, 0], ["O", "4e", 0.0347, 0.6298, 0.2309], ["O", "4e", 0.0585, 0.6353, 0.9508], ["O", "4e", 0.2894, 0.1222, 0.7816], ["O", "4e", 0.3302, 0.1462, 0.5126], ["O", "4e", 0.3724, 0.6799, 0.1499]], "relaxed_in": "r²SCAN", "starting_structure": "a calculated one from the Materials Project"}, "values": {"gap_slope_with_pressure_meV_per_GPa": -15.2, "gap_slope_with_log_volume_eV": 0.95, "least_direct_gap_slope_with_log_volume_eV": 1.26, "hydrostatic_bulk_modulus_GPa": 62.5}, "ground_state": {"method": "r²SCAN", "program": "dft", "energy_above_hull_meV_per_atom": 0, "band_gap_eV": 3.22, "band_gap_with_spin_orbit_eV": 3.16, "magnetic_order": "none"}, "notes_on_the_results": {"notes": ["With 2% less and more volume (steps of 0.02 in ln V), and the shape and atoms relaxed, the pressure changes by +1.29 and −1.21 GPa, which is a bulk modulus of 62.5 GPa. Each 1% of volume changes a by 0.43%, b by 0.29% and c by 0.26%, and the angles too.", "The r²SCAN gap changes by −19 meV when squeezed and by +19 meV when stretched, so dE/d ln V is 0.95 eV and dE/dP is −15.2 meV per GPa.", "The least direct gap changes by −26 meV when squeezed and by +24 meV when stretched, so its dE/d ln V is 1.26 eV and its dE/dP is −20.1 meV per GPa.", "A slope of under 1 eV in the volume is within the method's error, so even its sign is unsure.", "The remaining notes are on the crystal's structure and ground state.", "Learned potentials relaxed some other structures of this formula and put them higher, and DFT didn't calculate them, so one may still be lower."]}, "run_times": {"this_property": ["r²SCAN relaxation in a fixed cell, 7 runs (34 atoms, 90 k-points): from 32 s (4 steps) to 75 s (7 steps) on 16 vCPUs, summing to 5.8 min.", "r²SCAN single point with band energies, 3 runs (34 atoms, 24 k-points, bands at 32 k-points): 13 to 17 s each on 16 vCPUs, summing to 45 s.", "Together these used 1.7 vCPU-hours."]}}